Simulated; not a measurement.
{"formula": "KBaVO4", "space_group": "Pnma", "property": "dielectric response", "method": {"name": "r²SCAN perturbation theory, at 0 K", "program": "dft", "known_error": "In our tests against measurements, in r²SCAN, electronic permittivities under 5, in transition metals' compounds, were typically 10% off (4 crystals), and static ones under 20 were 4% off (85, mostly measured at room temperature)."}, "notes": ["The indices and the reflectance, at normal incidence, hold well below the gap and above the vibrations, and the polarisability is by Clausius and Mossotti's relation. A single permittivity is a mean over directions, and the single index and the reflectance follow from the mean electronic permittivity. The principal indices are listed lowest first, and the birefringence is their spread.", "Tensors have x along a and y in the plane of a and b, and a Born tensor is that of the atom at its site's listed position, with a row for each direction of the field. An element's sites are numbered in the structure's order.", "The listed frequencies are harmonic, at Γ and transverse, with each degenerate set given once, and a negative one is imaginary. Stability away from Γ wasn't calculated.", "The remaining notes are on the crystal's structure and ground state.", "In a chromate or an alkali metal's vanadate, the gap in r²SCAN can be too wide, as four were by 15 to 23% in our tests."], "caution": "Some of these results are doubtful; see the notes after them.", "structure": {"cell": {"a": 7.772, "b": 5.887, "c": 10.393}, "sites": [["K", "4c", 0.1607, 0.25, 0.0768], ["Ba", "4c", 0.4932, 0.25, 0.8051], ["V", "4c", 0.2304, 0.25, 0.4177], ["O", "4c", 0.0114, 0.25, 0.4238], ["O", "4c", 0.308, 0.25, 0.5726], ["O", "8d", 0.2015, 0.5104, 0.8398]], "relaxed_in": "r²SCAN", "starting_structure": "a measured one from the Crystallography Open Database"}, "values": {"static_permittivity": 11.2, "electronic_permittivity": 3.19, "ionic_permittivity": 8.0, "refractive_index": 1.79, "principal_refractive_indices": [1.764, 1.793, 1.802], "birefringence": 0.038, "reflectance_below_the_gap": 0.08, "electronic_polarisability_Å3_per_formula_unit": 12.0, "static_permittivity_tensor": [[8.09, 0, 0], [0, 14.5, 0], [0, 0, 11.0]], "electronic_permittivity_tensor": [[3.11, 0, 0], [0, 3.25, 0], [0, 0, 3.21]], "born_charges_e": [{"site": "K", "mean": 1.21, "tensor": [[1.33, 0, -0.05], [0, 1.19, 0], [0.01, 0, 1.11]]}, {"site": "Ba", "mean": 2.88, "tensor": [[2.77, 0, 0], [0, 2.81, 0], [-0.13, 0, 3.04]]}, {"site": "V", "mean": 3.19, "tensor": [[2.92, 0, -0.09], [0, 3.47, 0], [-0.12, 0, 3.18]]}, {"site": "O1", "mean": -1.65, "tensor": [[-2.75, 0, 0.19], [0, -1.05, 0], [0.17, 0, -1.17]]}, {"site": "O2", "mean": -1.83, "tensor": [[-1.45, 0, -0.7], [0, -0.95, 0], [-0.59, 0, -3.08]]}, {"site": "O3", "mean": -1.9, "tensor": [[-1.41, -0.46, -0.46], [-0.55, -2.74, -1.06], [-0.38, -1.04, -1.54]]}], "infrared_active_frequencies_cm-1": [61, 76, 88, 104, 105, 105, 122, 123, 137, 152, 154, 154, 156, 169, 176, 183, 319, 335, 346, 363, 368, 377, 386, 398, 805, 810, 817, 839, 855, 862, 897], "permittivity_that_each_adds": [1.68, 0.56, 0.04, 0.01, 0.0, 0.25, 1.17, 0.0, 0.8, 0.61, 0.1, 1.12, 0.36, 0.26, 0.01, 0.23, 0.0, 0.0, 0.0, 0.01, 0.0, 0.01, 0.05, 0.01, 0.2, 0.27, 0.18, 0.03, 0.01, 0.0, 0.0], "other_optical_frequencies_cm-1": [-10, 48, 53, 53, 68, 76, 80, 84, 89, 96, 105, 114, 117, 119, 121, 122, 129, 130, 134, 135, 143, 158, 160, 160, 161, 162, 169, 169, 183, 311, 322, 330, 334, 346, 364, 375, 375, 380, 384, 389, 390, 796, 812, 814, 815, 816, 839, 854, 860, 873], "highest_polar_longitudinal_frequency_cm-1": 910}, "ground_state": {"method": "r²SCAN", "program": "dft", "energy_above_hull_meV_per_atom": 0, "magnetic_order": "none"}, "notes_on_the_results": {"notes": ["Of the 8.00 that the ions add to the mean permittivity, 1.68 comes from the vibration at 61 cm⁻¹ (kinetic energy 83% O and 13% Ba), 1.17 from that at 122 cm⁻¹ (46% O and 46% K) and 1.12 from that at 154 cm⁻¹ (39% O, 24% V, 21% K and 16% Ba).", "The lowest optical vibration's kinetic energy is 47% O and 36% Ba, and the highest one's 71% O and 29% V.", "The lowest frequency is too near zero to tell whether the crystal would distort, since for such a vibration a real one under 24 cm⁻¹ can't be told from an imaginary one.", "By site, the lowest vibration's kinetic energy is 36% Ba, 35% O1 and 12% O3.", "The structure's symmetry forbids piezoelectricity."]}, "run_times": {"this_property": ["r²SCAN DFPT Γ-point phonons, permittivity and Born charges with their ground state (28 atoms, 24 k-points, further k-points of its own for the field's response): 4.8 min on 4 vCPUs (Intel Xeon Platinum 8259CL)."]}}